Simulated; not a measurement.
{"formula": "TiSnGeO6", "space_group": "P-31c", "property": "large polarons", "method": {"name": "r²SCAN, by Fröhlich's model and Feynman's solution of it, from the band masses, the Born charges and the vibrations at Γ", "program": "dft", "known_error": "In our tests on six simple semiconductors and halides, the electrons' coupling lay within 20% of the value that follows from measurements in five (listed by Devreese, arXiv:cond-mat/0004497) and was half of it in CuCl (whose measured phonon we took from memory), and holes, edges of d or f bands and compounds of Pb, Bi or Po weren't tested."}, "notes": ["Spin–orbit coupling is left out. Where an edge is made of the levels of Sn, other than s levels, it can change that carrier's mass severalfold, and the other values change with the mass.", "Masses are in electron masses, at the polar phonons' energy from each band edge, and α is the Fröhlich coupling. The model leaves out short-range forces, which can trap a carrier whatever its α.", "Here k is in the reciprocal vectors of the cell that is given.", "The remaining notes are on the crystal's structure and ground state.", "The gap in r²SCAN is typically 20 to 30% too narrow, by our tests."], "structure": {"cell": {"a": 4.95, "c": 8.871}, "sites": [["Ti", "2c", "1/3", "2/3", 0.25], ["Sn", "2b", 0, 0, 0], ["Ge", "2d", "2/3", "1/3", 0.25], ["O", "12i", 0.0093, 0.3528, 0.6331]], "relaxed_in": "r²SCAN", "starting_structure": "a calculated one from the Alexandria database"}, "values": {"electron_frohlich_coupling": 2.15, "electron_polaron_binding_meV": 174, "electron_polaron_mass_m_e": 1.7, "hole_frohlich_coupling": 3.78, "hole_polaron_binding_meV": 324, "hole_polaron_mass_m_e": null, "mean_longitudinal_polar_phonon_meV": 79}, "ground_state": {"method": "r²SCAN", "program": "dft", "energy_above_hull_meV_per_atom": 63, "magnetic_order": "none"}, "notes_on_the_results": {"notes": ["ε∞ is 4.91 and ε₀ is 21.0, and 1/ε∞ − 1/ε₀, as a mean over directions, is 0.157. The longitudinal polar modes that screen most lie between 46 and 95 meV.", "Electrons, at a point near k = (0.33, 0.33, 0.4): the conductivity mass is 1.1, and α uses ⟨√m⟩² = 1.1. Summed over the polar modes, α is 2.15, and with a mean phonon of 79 meV the length √(ħ/2mω) is 6.8 Å. The polaron is bound by 174 meV, and its mass is 1.7.", "Holes, at a point near k = (0.11, 0.04, 0): the conductivity mass is 2.5, and α uses ⟨√m⟩² = 3.5. Summed over the polar modes, α is 3.78, and with a mean phonon of 81 meV the length √(ħ/2mω) is 3.7 Å. The polaron is bound by 324 meV, and its mass is 11. With the band's anisotropy, the coupling adds to the polaron's mass, to first order, as α = 6.42 would in a round band. By direction and band, the masses run from about 0.65 to 13 or more, so one mass stands for them only roughly. The polaron's mass counts as no value, since at so strong a coupling it rises steeply with any error in α, and the carrier may trap itself.", "Each band within 0.12 eV of an edge is calculated out to 0.4 Å⁻¹ from it, and interpolated smoothly between the calculated directions. The conductivity mass is from the carriers' mean squared speed in those bands, by Boltzmann's weights. Their kT is set to two fifths of the phonons' energy, so that a parabolic band's current would be carried at that energy.", "For the coupling and the range of masses, a band is taken as a parabola in each direction, which understates α and the polaron's mass where it flattens further out. Where it doesn't reach the phonons' energy, the parabola is fitted where it comes nearest to that, and is rough. In the coupling, a split-off band counts by its Boltzmann factor at 300 K, or is left out if it's over 0.04 eV away and flat in some direction. A polaron's mass is the conductivity mass times the factor that Feynman's whole solution gives for the ellipsoid that best fits its band."]}, "run_times": {"this_property": ["r²SCAN DFPT Γ-point phonons, permittivity and Born charges with their ground state (18 atoms, 75 k-points, further k-points of its own for the field's response): 37 s on 16 vCPUs (Intel Xeon).", "r²SCAN single point with band energies, 2 runs (18 atoms, 75 k-points): 12 s (bands at 393 k-points) and 14 s (bands at 71 k-points) on 16 vCPUs.", "r²SCAN single point with band energies, 2 runs (18 atoms, 75 k-points, bands at 1 k-point): 8 s each on 4 vCPUs (Intel Xeon).", "Together these used 18 vCPU-minutes."]}}